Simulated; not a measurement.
{"formula": "K2PuSe3", "space_group": "C2/m", "property": "refractive index and optical absorption", "method": {"name": "r²SCAN+rVV10 by independent particles, moved to HSE06's gap, without excitons, local fields, phonons or spin–orbit coupling", "program": "dft", "known_error": "We have no test on magnets, and in our tests on 54 other crystals with direct gaps over 1.2 eV, it missed the refractive index measured below the gap by 3% on average."}, "notes": ["Spin–orbit coupling, which is left out, splits a partly filled f shell, and may change the gap and this spectrum markedly.", "The onsets share the error of HSE06's gap. We have no test on such magnets, and in our tests on four magnetic dioxides of actinides HSE06 missed the measured gap by 0.3 eV on average.", "The remaining notes are on the crystal's structure and ground state.", "A partly filled 5f shell has several states in r²SCAN, and a calculation can end in one that is up to 0.1 eV per atom above the lowest, with another gap and another ranking of the magnetic orders.", "r²SCAN puts the filled 5f levels of plutonium too high and the empty ones too low, so the real gap may be much wider than r²SCAN's.", "With spin–orbit coupling a gap in r²SCAN+rVV10 is usually too narrow, so it needn't be nearer the real one than the gap without.", "r²SCAN+rVV10 can choose the wrong magnetic order, or give one to a crystal that really has none."], "caution": "Some of these results are doubtful; see the notes after them.", "structure": {"cell": {"a": 7.476, "b": 13.087, "c": 7.907, "beta": 108.95}, "sites": [["K", "2a", 0, 0, 0], ["K", "2d", 0, 0.5, 0.5], ["K", "4g", 0, 0.3462, 0], ["Pu", "4h", 0, 0.1678, 0.5], ["Se", "4i", 0.2, 0, 0.7067], ["Se", "8j", 0.2429, 0.1861, 0.2884]], "relaxed_in": "r²SCAN+rVV10", "starting_structure": "a calculated one from the Alexandria database"}, "values": {"refractive_index_at_long_wavelengths": 2.46, "electronic_permittivity": 6.05, "refractive_index_at_589_nm": 2.62, "refractive_index_at_589_nm_by_polarisation": {"at 28° from c": 2.63, "at 47° from a": 2.68, "along b": 2.59}, "birefringence_at_long_wavelengths": 0.374, "birefringence_at_589_nm": 0.086, "abbe_number": null, "onset_of_direct_absorption_at_1_per_μm_eV": 1.47, "onset_above_band_gap_eV": 0.16, "onset_of_direct_absorption_at_10_per_μm_eV": 1.69, "direct_absorption_at_589_nm_per_μm": 20, "efficiency_of_an_ideal_solar_cell_0.5_μm_thick_by_direct_absorption_percent": 28.0}, "ground_state": {"method": "r²SCAN+rVV10", "program": "dft", "energy_above_hull_meV_per_atom": 0, "magnetic_order": "antiferromagnetic", "kind_of_order_is_decided_in_this_method": false}, "notes_on_the_results": {"notes": ["Every transition is moved up by 0.86 eV, which makes the least direct gap 1.45 eV, as in HSE06. The band gap in HSE06 is 1.31 eV, and without phonons nothing is absorbed between the two.", "The transition across r²SCAN+rVV10's least direct gap is forbidden or nearly so: its Kane energy 2|p|²/m is under 0.01 eV. No transition at that point up to 3.0 eV higher has a mean Kane energy of 1 eV.", "Some polarisation reaches 1 per μm at 1.45 eV, and at 1.73 eV all of them do, a spread of 0.28 eV. The first polarisation lies along b and the last nearly perpendicular to the ab plane, 90° apart.", "Up to 8 eV, the mean ε₂, smoothed by 0.1 eV, has peaks of 3.9 at 2.1 eV, 4.5 at 4.5 eV, 4.8 at 5.8 eV and 4.4 at 6.4 eV.", "Light of 589 nm lies above the direct gap, so the index there is the real part of a complex one, which we haven't tested and which can change fast with the wavelength. The mean index doesn't rise from 656 nm to 486, where it is 2.71 and 2.33, so it has no Abbe number.", "Sunlight (AM1.5G) offers 35.6 mA/cm² above the band gap of 1.31 eV, of which a film 500 nm thick on a mirror, with no reflection at its front, absorbs 30.1 by direct transitions. With only the radiative loss of a perfect absorber with that gap, a film's efficiency would be 28.0%. That is as uncertain as the absorption near the edge.", "The shift exceeds the gap that it corrects, so the strength of the absorption near the edge is uncertain. Where that absorption is strong, the index is uncertain too, even at long wavelengths. In a magnet one shift for all transitions is crude, and those within an ion's own shell, which colour many such crystals, are missing. With Pu, spin–orbit coupling could lower the edge by anything from almost nothing to about 1.2 eV, and no value from this spectrum is corrected for that. If p, d or f levels of Pu form a band edge, spin–orbit coupling mixes them, which can brighten a weak or forbidden transition, though not one that parity forbids, and can shrink the spread between polarisations. r²SCAN+rVV10 misplaces the f levels of Pu, so the transitions from or to them are unreliable.", "The remaining notes are on the crystal's structure and ground state.", "The ground state's moments on plutonium are the spins alone, without the orbital moments that spin–orbit coupling brings. The real moments on plutonium, and their order, may be quite different, or they may vanish.", "The magnetic order is undecided, since the lowest states are too close to rank with confidence.", "The ground state's band edges weren't searched for again with spin–orbit coupling, so its gap with that may be too wide."]}, "run_times": {"this_property": ["HSE06 single point with band energies (24 atoms, 12 k-points, bands at 6 k-points, spin-polarised): 21 min on 32 vCPUs (Intel Xeon).", "PBEsol+U single point, 2 runs (24 atoms, 4 k-points, spin-polarised): 31 s to 2.0 min each on 4 vCPUs (Intel Xeon).", "PBEsol+U single point (24 atoms, 4 k-points, spin-polarised): 51 s on 16 vCPUs (AMD EPYC).", "PBEsol+U search for the lowest filling of the orbitals (24 atoms, 4 k-points, spin-polarised, light settings): 16 min on 4 vCPUs (Intel Xeon).", "HSE06 single point with band energies, with its SCF unconverged, 2 runs (24 atoms, 12 k-points, bands at 6 k-points, spin-polarised): 4.8 to 11 min each on 32 vCPUs (Intel Xeon).", "r²SCAN+rVV10 single point with independent-particle optics, 2 runs (24 atoms, 60 k-points, spin-polarised): 10 min (1 k-point for the optics, 86 empty bands) and 55 min (176 empty bands, k·p interpolation between the k-points) on 32 vCPUs (Intel Xeon).", "Together these used 56 vCPU-hours."]}}